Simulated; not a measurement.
{"formula": "VMnRu", "space_group": "P3m1", "property": "relaxed structure and formation energy", "method": {"name": "r²SCAN", "program": "dft", "known_error": "On magnetic metals in our tests, it missed measured formation enthalpies by 0.08 eV per atom and volumes by 2% on average. Its competing phases and elements may have used any of our builds. Put on one zero, their energies agreed within 0.13 meV per atom in nine of ten, but about one magnetic run in fifty ended in another state."}, "notes": ["A learned potential took the relaxation's first steps, and DFT finished it. No distortion of lower symmetry was looked for, except any that an order of spins or orbitals brings, so the crystal may be unstable against one.", "The hull is built from a list of measured and predicted phases of these elements, in the same method. Most of those were relaxed by a learned potential and then loosely by DFT, which in a few left the potential's cell as it was.", "In our tests the cohesive energies of 22 transition metals missed by 0.4 eV per atom on average, and a compound carries its elements' errors in proportion.", "The states at the Fermi level are averaged over about 0.1 eV.", "A label such as V1 counts that element's sites, in the structure's order.", "The formation energy is relative to bcc V, antiferromagnetic δ-Mn (lower in r²SCAN than its usual form) and hcp Ru.", "Our list of phases has no other structure of this formula, so none was compared.", "r²SCAN can give a metal moments that are too large, or that the real one lacks, and can choose the wrong order.", "r²SCAN's large moments on Mn made several metals' volumes over 5% too large in our tests."], "caution": "Some of these results are doubtful; see the notes after them.", "structure": {"cell": {"a": 4.244, "c": 5.17}, "sites": [["V", "1a", 0, 0, 0], ["V", "1b", "1/3", "2/3", 0.3538], ["Mn", "1a", 0, 0, 0.4955], ["Mn", "1c", "2/3", "1/3", 0.6748], ["Ru", "1b", "1/3", "2/3", 0.8509], ["Ru", "1c", "2/3", "1/3", 0.1787]], "relaxed_in": "r²SCAN", "before_relaxation": {"source": "a calculated one from the Alexandria database", "space_group": "P3m1", "cell": {"a": 4.195, "c": 5.136}, "sites": [["V", "1a", 0, 0, 0], ["V", "1b", "1/3", "2/3", 0.3648], ["Mn", "1a", 0, 0, 0.4952], ["Mn", "1c", "2/3", "1/3", 0.6654], ["Ru", "1b", "1/3", "2/3", 0.8514], ["Ru", "1c", "2/3", "1/3", 0.1734]]}}, "values": {"formation_energy_eV_per_atom": -0.236, "energy_above_hull_meV_per_atom": 43, "cohesive_energy_eV_per_atom": 4.97, "band_gap_eV": 0.0, "states_at_fermi_level_per_eV_per_atom": 0.58, "unenhanced_sommerfeld_coefficient_mJ_per_K2_per_mol_of_atoms": 1.37, "density_g_per_cm3": 8.52, "volume_Å3_per_atom": 13.44, "magnetic_order": "ferrimagnetic", "kind_of_order_is_decided_in_this_method": true, "net_moment_μB_per_formula_unit": 1.56, "dimensions_of_bonding": 3, "is_polar": true, "nearest_neighbours_Å": {"Mn–Ru": 2.56, "V–Mn": 2.56, "V–Ru": 2.57}, "neighbours": {"V1": "5 Mn (1 at 2.56, 1 at 2.61 and 3 at 2.97 Å), 6 Ru (3 at 2.57 and 3 at 2.62 Å) and 3 V at 3.06 Å", "V2": "6 Mn (3 at 2.56 and 3 at 2.96 Å), 5 Ru (1 at 2.57, 1 at 2.60 and 3 at 2.61 Å) and 3 V at 3.06 Å", "Mn1": "5 V (4 at 2.56 and 1 at 2.61 Å), 3 Mn at 2.62 Å and 6 Ru (3 at 2.95 and 3 at 3.06 Å)", "Mn2": "5 Ru (1 at 2.56 and 4 at 2.61 Å), 3 Mn at 2.62 Å and 6 V (3 at 2.96 and 3 at 2.97 Å)", "Ru1": "5 V (4 at 2.57 and 1 at 2.60 Å), 6 Mn (3 at 2.61 and 3 at 3.06 Å) and 3 Ru at 2.98 Å", "Ru2": "5 Mn (1 at 2.56, 1 at 2.61 and 3 at 2.95 Å), 6 V (3 at 2.61 and 3 at 2.62 Å) and 3 Ru at 2.98 Å"}, "lowest_mixture_of_other_formulas": [{"formula": "V2MnRu3", "space_group": "P4/mmm", "share_of_atoms": 0.6, "formation_energy_eV_per_atom": -0.332, "structure_is_from": "OQMD"}, {"formula": "VMn", "space_group": "Pm-3m", "share_of_atoms": 0.267, "formation_energy_eV_per_atom": -0.224, "structure_is_from": "the Materials Project"}, {"formula": "Mn3Ru", "space_group": "P4/mmm", "share_of_atoms": 0.133, "formation_energy_eV_per_atom": -0.151, "structure_is_from": "our own calculations"}], "energy_above_that_mixture_meV_per_atom": 43}, "notes_on_the_results": {"notes": ["In its magnetic order, a distortion shifts atoms by up to 0.05 Å, which is averaged out in the structure that is given."]}, "run_times": {"relaxation_and_ground_state": ["The learned potential PET-OMat, first guess at the structure, which DFT may not use (6 atoms): 9 s on 4 vCPUs (AMD EPYC).", "r²SCAN single point (6 atoms, 144 k-points, spin-polarised): 27 s on 4 vCPUs (AMD EPYC).", "r²SCAN relaxation, 5 runs (spin-polarised): from 12 s (6 atoms, 525 k-points, 6 steps) to 93 s (24 atoms, 175 k-points, 7 steps) on 16 vCPUs (AMD EPYC), summing to 3.4 min.", "r²SCAN single point, 10 runs (spin-polarised): from 13 s (6 atoms, 486 k-points, light settings) to 36 s (12 atoms, 243 k-points, light settings) on 4 vCPUs (AMD EPYC), summing to 3.7 min.", "r²SCAN single point, 8 runs (spin-polarised): from 16 s (12 atoms, 400 k-points, light settings) to 56 s (24 atoms, 288 k-points) on 16 vCPUs (AMD EPYC), summing to 4.1 min.", "r²SCAN single point with band energies (24 atoms, 288 k-points, bands at 123 k-points, spin-polarised): 1.9 min on 16 vCPUs (AMD EPYC).", "Together these used 2.8 vCPU-hours."]}}